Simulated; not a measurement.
{"material": "amorphous SiO₂/largely crystalline HfO₂ with an oxide layer of 75% Ba and 25% Mg", "family": "dipole layers between amorphous silica and largely crystalline hafnia", "design": {"dopant": "Ba", "codopant": "Mg", "share": 25}, "added_cations_1e14_per_cm2": {"Ba": 5.44, "Mg": 1.81}, "method": "Learned potentials made this structure. NEP89 quenched the two films, and PET-MAD relaxed them, and then, with every mass set to 25 u, melted the middle of the stack at 5000 K, held it at 3200 K for 4.5 ps, cooled it to 1400 K in 9 ps and then to 100 K, and relaxed it. r²SCAN at 500 eV (PAW, Γ point, dipole correction) then relaxed it for up to 12 steps, towards 0.12 eV/Å. Atoms tagged 0 stayed where the potentials put them, and those tagged 2 moved as one body. The undoped stacks' and crystalline oxides' values were calculated beforehand in the DFT code, with the same PAW files. A threshold shift is the vacuum step of a blank, which is the same stack with a layer of HfO₂, less this stack's.", "check_against_measurements": "This method missed its check: for six elements, differences between mean shifts were 0.32 V off, where 0.25 was allowed and predicting no change gives 0.44. That supports a large change's direction, and not its size. The other quantities are unchecked. No measured shift was compared for Ba.", "limits": "There is no silicon channel, gate metal or fixed charge, and the layer was put at the interface by hand. The potentials have no explicit long-range electrostatics. PET-MAD's energies favour large dipoles more than r²SCAN's do, so it probably exaggerates differences between layers. The slab's free faces can set its gap. The melt's height is fixed by an assumed volume for each oxide, which the added thickness mostly repeats.", "note": "This is one small glass. Its step scatters from glass to glass by 0.6 to 1.2 V, depending on the layer, so only the mean of many is a prediction. A state's shares are as the DFT code divides it among the atoms, and another division would give other shares.", "zero_of_the_shifts": "The blank only adds HfO₂ to HfO₂, which should shift nothing, yet its vacuum step lies 0.26 ± 0.05 V from that of the stack with no layer, for an unknown cause. So the zero of these shifts is unsure by about that much, and those from the blank were mostly more negative than the measured ones.", "threshold_shift_of_all_cells_V": {"mean": -1.314, "standard_error": 0.082, "cells": 126, "mean_from_the_stack_with_no_layer": -1.048}, "r2SCAN": {"vacuum_step_hafnia_less_silica_eV": -0.301, "slab_gap_eV": 4.305, "highest_filled_state_shares": {"O": 0.95, "Si": 0.0, "Hf": 0.03, "Ba": 0.02, "Mg": 0.0}, "lowest_empty_state_shares": {"O": 0.66, "Si": 0.16, "Hf": 0.02, "Ba": 0.15, "Mg": 0.01}, "threshold_shift_V": -1.224, "largest_force_left_eV_per_angstrom": 0.078, "dopants": {"Ba": {"effective_coordination_number": 4.68, "oxygen_bond_angstrom": 2.655, "share_of_its_oxygens_on_Si": 0.62, "share_of_its_oxygens_on_Hf": 0.46}, "Mg": {"effective_coordination_number": 4.32, "oxygen_bond_angstrom": 1.996, "share_of_its_oxygens_on_Si": 0.22, "share_of_its_oxygens_on_Hf": 0.78}}, "Si_O_Si_bridges": 41, "oxygens_on_one_Si": 14, "O_O_bonds": 0}, "structure_from_the_learned_potentials": {"cell_angstrom": [10.5, 10.5, 29.0], "elements": "O Si Si O O O Si O O O O Si O Si Si O Si Si O O O Si Si O O O O O O O O O Si O O O Si Si O O O Si O O O O Si O Si O Si O O O O Si O O Si Si O O Si Si O O Si O Si O O O Hf O O Hf O O Hf O O O Hf Hf Hf O O Hf O O Hf O O Hf O O O Hf O O O O O O Hf Hf O O O O O O O O O O O Hf Hf O O O O O O Hf Hf O O Hf O O Hf Hf Hf O O O O Hf O Hf Hf Hf O O O Ba Ba Mg Mg Ba Ba O O Ba O O O Ba", "tags": "1101111001111010111110111011011110010100000000110000011001111100100100001221221122211221221112221111111221112112122212211121221222112222211112211111111111111111", "positions_angstrom": [[1.476, 2.491, 9.377], [2.017, 8.226, 9.197], [0.545, 3.571, 8.677], [3.857, 1.775, 12.606], [0.001, 4.587, 9.86], [8.553, 4.864, 11.689], [0.452, 8.685, 17.496], [4.433, 6.752, 5.09], [5.133, 9.379, 5.586], [8.984, 9.155, 10.498], [4.818, 5.462, 9.33], [9.523, 5.632, 10.647], [0.854, 2.653, 11.968], [8.955, 9.348, 6.726], [3.748, 1.954, 14.264], [5.259, 4.156, 5.146], [10.229, 8.448, 11.378], [4.325, 4.539, 15.573], [4.155, 9.783, 12.028], [4.839, 1.063, 10.216], [10.279, 2.145, 16.705], [8.358, 6.497, 7.98], [4.446, 8.612, 10.883], [8.99, 3.723, 19.258], [3.366, 8.95, 9.697], [4.256, 7.725, 7.527], [8.782, 6.508, 9.511], [3.689, 3.608, 16.814], [6.817, 6.023, 7.904], [3.984, 3.561, 14.27], [10.414, 9.168, 12.765], [7.551, 2.53, 12.084], [5.877, 0.118, 9.33], [9.848, 2.943, 7.703], [9.446, 10.3, 7.94], [5.916, 4.689, 12.143], [4.066, 5.213, 5.524], [3.732, 0.722, 11.39], [5.896, 3.523, 7.556], [5.955, 1.586, 5.631], [10.474, 4.151, 5.413], [6.244, 3.152, 6.01], [1.408, 8.662, 7.764], [2.59, 8.597, 5.523], [10.284, 9.016, 5.801], [8.441, 7.936, 7.3], [7.151, 3.94, 11.468], [10.055, 0.982, 10.26], [6.064, 0.06, 6.244], [7.864, 3.404, 5.824], [1.165, 8.214, 6.23], [2.559, 4.74, 5.076], [1.379, 4.453, 7.58], [7.453, 0.536, 9.513], [2.197, 0.632, 10.919], [1.242, 4.994, 6.028], [0.971, 6.608, 6.059], [2.488, 6.632, 9.118], [0.964, 1.686, 10.729], [9.01, 10.484, 9.519], [5.812, 9.153, 10.099], [6.972, 4.043, 9.808], [9.262, 3.897, 6.488], [3.867, 6.323, 8.317], [4.419, 7.223, 11.614], [5.434, 0.229, 7.744], [4.122, 8.143, 5.929], [0.952, 8.528, 10.319], [6.134, 4.733, 8.618], [9.126, 5.378, 7.13], [7.634, 10.082, 6.087], [3.843, 5.244, 7.123], [2.262, 0.135, 19.656], [5.582, 7.727, 22.107], [5.58, 10.45, 21.914], [8.893, 10.367, 19.845], [9.081, 7.727, 22.106], [7.333, 5.241, 23.868], [3.819, 7.916, 18.286], [3.741, 4.011, 19.887], [9.084, 10.45, 21.914], [0.33, 2.8, 23.918], [9.081, 3.948, 23.495], [7.372, 7.901, 18.158], [9.078, 5.533, 19.706], [3.83, 5.241, 23.868], [9.079, 2.476, 22.106], [4.28, 2.568, 18.552], [3.83, 8.049, 23.92], [7.331, 2.799, 23.924], [1.612, 2.818, 16.56], [0.322, 0.909, 20.123], [1.267, 3.8, 18.488], [9.082, 9.197, 23.497], [0.332, 8.049, 23.92], [0.332, 10.492, 23.871], [1.714, 8.989, 18.518], [2.127, 5.229, 19.632], [2.63, 6.266, 18.006], [3.83, 9.296, 19.811], [6.002, 9.095, 14.542], [5.936, 3.748, 18.702], [5.572, 6.664, 18.227], [0.33, 5.242, 23.868], [2.082, 3.947, 23.495], [5.652, 10.369, 19.712], [3.799, 6.55, 20.251], [3.98, 1.263, 20.241], [7.331, 10.49, 23.871], [5.898, 4.775, 15.632], [8.467, 6.235, 17.914], [9.083, 5.201, 21.911], [7.265, 6.27, 20.292], [2.082, 10.45, 21.914], [5.582, 5.201, 21.912], [5.582, 2.476, 22.108], [5.488, 1.034, 17.997], [5.582, 3.948, 23.495], [7.331, 6.612, 22.395], [1.061, 4.34, 15.505], [3.759, 8.882, 16.453], [2.487, 1.418, 18.123], [2.082, 2.476, 22.106], [7.368, 9.023, 19.839], [3.831, 2.8, 23.921], [3.831, 1.361, 22.396], [5.441, 5.341, 19.768], [7.332, 8.049, 23.922], [2.08, 5.201, 21.912], [2.081, 9.197, 23.496], [5.61, 9.053, 18.095], [7.279, 1.025, 20.358], [0.33, 6.611, 22.394], [5.582, 9.198, 23.497], [0.33, 1.361, 22.395], [2.081, 7.728, 22.104], [3.831, 10.491, 23.872], [8.344, 1.24, 14.935], [2.286, 1.62, 14.905], [9.048, 0.335, 16.486], [7.617, 9.334, 16.677], [7.33, 1.362, 22.397], [3.831, 6.612, 22.394], [5.451, 9.959, 16.174], [10.156, 6.795, 11.588], [9.598, 8.835, 18.464], [4.852, 1.066, 15.017], [1.891, 9.321, 14.466], [5.894, 6.72, 13.88], [1.816, 5.972, 16.235], [10.28, 2.415, 18.784], [3.489, 4.711, 11.759], [7.712, 3.65, 16.971], [0.682, 7.484, 16.483], [3.54, 5.914, 15.226], [9.79, 3.169, 13.749], [0.398, 6.241, 20.218], [0.327, 9.954, 16.434], [8.722, 1.064, 18.292], [7.262, 0.173, 12.875]]}, "structure_after_r2SCAN": {"cell_angstrom": [10.5, 10.5, 29.0], "elements": "O Si Si O O O Si O O O O Si O Si Si O Si Si O O O Si Si O O O O O O O O O Si O O O Si Si O O O Si O O O O Si O Si O Si O O O O Si O O Si Si O O Si Si O O Si O Si O O O Hf O O Hf O O Hf O O O Hf Hf Hf O O Hf O O Hf O O Hf O O O Hf O O O O O O Hf Hf O O O O O O O O O O O Hf Hf O O O O O O Hf Hf O O Hf O O Hf Hf Hf O O O O Hf O Hf Hf Hf O O O Ba Ba Mg Mg Ba Ba O O Ba O O O Ba", "tags": "1101111001111010111110111011011110010100000000110000011001111100100100001221221122211221221112221111111221112112122212211121221222112222211112211111111111111111", "positions_angstrom": [[1.495, 2.498, 9.346], [2.058, 8.257, 9.188], [0.545, 3.571, 8.677], [3.958, 1.916, 12.433], [-0.002, 4.588, 9.858], [8.541, 5.0, 11.671], [0.681, 8.854, 17.238], [4.433, 6.752, 5.09], [5.133, 9.379, 5.586], [9.03, 9.169, 10.482], [4.819, 5.456, 9.322], [9.56, 5.684, 10.624], [0.91, 2.664, 11.939], [8.955, 9.348, 6.726], [4.01, 2.075, 14.085], [5.259, 4.156, 5.146], [10.289, 8.49, 11.366], [4.579, 4.722, 15.324], [4.205, 9.875, 11.96], [4.894, 1.12, 10.127], [10.512, 2.321, 16.369], [8.358, 6.497, 7.98], [4.494, 8.683, 10.841], [9.232, 3.915, 18.984], [3.416, 8.99, 9.645], [4.256, 7.725, 7.527], [8.828, 6.558, 9.49], [3.924, 3.839, 16.579], [6.817, 6.023, 7.904], [4.253, 3.671, 14.086], [10.452, 9.207, 12.752], [7.651, 2.631, 12.016], [5.931, 0.151, 9.303], [9.848, 2.943, 7.703], [9.446, 10.3, 7.94], [5.919, 4.747, 12.016], [4.066, 5.213, 5.524], [3.791, 0.804, 11.296], [5.896, 3.523, 7.556], [5.955, 1.586, 5.631], [10.474, 4.151, 5.413], [6.244, 3.152, 6.01], [1.408, 8.662, 7.764], [2.59, 8.597, 5.523], [10.284, 9.016, 5.801], [8.441, 7.936, 7.3], [7.181, 4.01, 11.408], [10.094, 0.995, 10.245], [6.064, 0.06, 6.244], [7.864, 3.404, 5.824], [1.165, 8.214, 6.23], [2.559, 4.74, 5.076], [1.379, 4.453, 7.58], [7.5, 0.573, 9.498], [2.248, 0.657, 10.869], [1.242, 4.994, 6.028], [0.971, 6.608, 6.059], [2.498, 6.656, 9.126], [1.007, 1.699, 10.704], [9.046, 10.5, 9.514], [5.87, 9.194, 10.069], [7.054, 4.066, 9.75], [9.262, 3.897, 6.488], [3.867, 6.323, 8.317], [4.462, 7.305, 11.578], [5.434, 0.229, 7.744], [4.122, 8.143, 5.929], [1.024, 8.602, 10.326], [6.134, 4.733, 8.618], [9.126, 5.378, 7.13], [7.634, 10.082, 6.087], [3.843, 5.244, 7.123], [2.481, 0.344, 19.379], [5.81, 7.981, 21.804], [5.808, 10.704, 21.61], [9.118, 10.586, 19.561], [9.309, 7.98, 21.802], [7.561, 5.495, 23.565], [4.03, 8.128, 18.046], [3.948, 4.249, 19.602], [9.312, 10.704, 21.611], [0.559, 3.054, 23.615], [9.309, 4.202, 23.192], [7.579, 8.056, 17.938], [9.311, 5.73, 19.4], [4.058, 5.495, 23.565], [9.307, 2.73, 21.802], [4.489, 2.779, 18.304], [4.058, 8.303, 23.617], [7.559, 3.053, 23.62], [1.844, 3.001, 16.286], [0.547, 1.132, 19.828], [1.482, 4.029, 18.176], [9.311, 9.451, 23.194], [0.56, 8.303, 23.616], [0.56, 10.746, 23.567], [1.936, 9.176, 18.264], [2.339, 5.457, 19.33], [2.881, 6.461, 17.707], [4.055, 9.535, 19.543], [6.178, 9.166, 14.332], [6.161, 3.932, 18.497], [5.786, 6.845, 17.928], [0.558, 5.496, 23.565], [2.31, 4.201, 23.192], [5.889, 10.59, 19.433], [4.017, 6.794, 19.949], [4.203, 1.494, 19.955], [7.559, 10.744, 23.567], [6.151, 4.963, 15.398], [8.698, 6.415, 17.614], [9.311, 5.455, 21.608], [7.499, 6.53, 19.96], [2.31, 10.704, 21.61], [5.81, 5.455, 21.609], [5.81, 2.73, 21.804], [5.708, 1.247, 17.708], [5.81, 4.202, 23.192], [7.559, 6.866, 22.091], [1.338, 4.505, 15.17], [3.959, 9.099, 16.221], [2.692, 1.636, 17.856], [2.31, 2.729, 21.802], [7.596, 9.253, 19.576], [4.059, 3.054, 23.618], [4.059, 1.615, 22.093], [5.657, 5.558, 19.486], [7.56, 8.303, 23.619], [2.308, 5.455, 21.609], [2.31, 9.451, 23.193], [5.828, 9.23, 17.862], [7.512, 1.261, 20.048], [0.558, 6.865, 22.091], [5.81, 9.451, 23.194], [0.558, 1.615, 22.092], [2.309, 7.981, 21.8], [4.059, 10.745, 23.568], [8.481, 1.374, 14.737], [2.587, 1.717, 14.767], [9.283, 0.464, 16.225], [7.823, 9.504, 16.441], [7.558, 1.615, 22.093], [4.059, 6.866, 22.091], [5.691, 10.101, 15.941], [10.256, 6.83, 11.539], [9.826, 9.03, 18.194], [5.188, 1.203, 14.727], [2.153, 9.429, 14.25], [6.271, 6.81, 13.597], [2.062, 6.135, 15.951], [10.522, 2.614, 18.489], [3.439, 4.868, 11.859], [7.875, 3.693, 16.774], [0.908, 7.636, 16.241], [3.778, 6.06, 14.878], [9.853, 3.33, 13.676], [0.619, 6.475, 19.906], [0.573, 10.108, 16.158], [8.966, 1.266, 17.991], [7.362, 0.28, 12.731]]}, "run_times": ["melt and quench of 2 cells with the learned potential PET-MAD, 64 runs (160 atoms): 1,938 to 5,224 s each on 4 vCPUs (AMD EPYC, Intel Xeon).", "r²SCAN relaxation, 127 runs (160 atoms): 118 to 1,087 s each on 16 vCPUs (AMD EPYC, Intel Xeon).", "HSE06 single point, 4 runs (160 atoms): 480 to 941 s each on 16 vCPUs (AMD EPYC, Intel Xeon)."]}